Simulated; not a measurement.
{"material": "amorphous C₃₈Si₃₇H₂₅ at 1.793 g/cm³", "nominal_atomic_percent": {"C": 38.0, "H": 25.0, "Si": 37.0}, "how_its_cells_were_made": "Learned potentials (NEPs) cooled 6 melts of about 120 atoms (starting temperature 3200 to 3600 K) at 7 to 7.9 K/ps, at the stated density. Of several coolings of each, the amorphous one of lowest energy was annealed by the learned potential PET-MAD. The amorphous ones were 6 from the NEP fitted to PBEsol. VASP, in r²SCAN+rVV10 without spin, then relaxed each glass's atoms at 0 K. Springs hindered gas molecules from forming while it was hot. The density is an input. So fast a quench leaves far more dangling bonds than a real film has, and the composition may really crystallise or unmix.", "cell": "Number 2 of 6. One cell's values scatter about the glass's.", "atoms_in_the_cell": {"C": 45, "H": 30, "Si": 44}, "structure": {"method": "A learned potential's quench, last relaxed in r²SCAN+rVV10 by our DFT code.", "cubic_cell_side_angstrom": 11.871, "positions_angstrom": {"C": [[6.63, 1.82, 0.05], [11.08, 8.31, 2.74], [9.43, 3.26, 0.53], [9.07, 5.67, 10.37], [2.42, 2.46, 3.81], [0.46, 6.23, 4.58], [2.58, 3.71, 0.91], [1.17, 6.37, 1.5], [2.61, 5.67, 10.54], [2.04, 7.79, 6.85], [2.84, 11.7, 9.09], [11.78, 6.77, 9.75], [11.85, 0.59, 4.04], [5.11, 2.7, 2.15], [0.09, 3.96, 10.96], [0.24, 9.85, 8.71], [10.26, 4.0, 8.51], [0.15, 9.46, 5.26], [2.36, 7.88, 3.86], [7.76, 3.13, 9.88], [2.52, 2.74, 9.89], [2.76, 2.22, 7.0], [0.82, 1.46, 1.27], [3.21, 5.1, 5.81], [0.03, 3.72, 2.49], [2.92, 10.91, 4.33], [2.3, 10.55, 1.31], [0.92, 11.82, 10.96], [3.76, 1.02, 11.81], [1.3, 11.34, 6.67], [3.97, 6.48, 1.35], [2.47, 8.8, 10.6], [11.73, 8.77, 11.85], [4.28, 4.68, 8.34], [1.1, 4.47, 8.1], [5.31, 6.93, 10.73], [0.12, 1.54, 8.62], [5.12, 1.67, 9.03], [5.26, 11.26, 1.91], [10.28, 5.87, 0.92], [10.13, 1.97, 11.32], [6.39, 8.23, 1.46], [6.97, 5.17, 1.05], [4.98, 3.86, 11.11], [2.28, 7.07, 7.97]], "H": [[5.73, 2.59, 3.04], [4.66, 2.88, 5.2], [6.59, 8.11, 2.53], [5.37, 6.71, 6.77], [4.8, 8.81, 5.0], [0.19, 2.8, 6.08], [11.55, 5.77, 5.17], [6.23, 7.13, 10.15], [10.25, 3.48, 7.54], [9.77, 8.8, 9.88], [11.16, 0.1, 3.34], [5.3, 11.16, 10.38], [11.12, 9.58, 0.4], [10.14, 7.97, 3.21], [4.98, 9.32, 9.58], [3.55, 11.59, 4.91], [6.03, 4.51, 6.02], [7.33, 8.53, 0.97], [2.37, 4.97, 3.26], [8.9, 6.75, 10.23], [11.23, 0.93, 4.88], [7.76, 5.15, 7.95], [10.38, 11.56, 7.18], [10.97, 6.29, 7.08], [10.95, 9.37, 2.51], [10.96, 9.71, 5.29], [9.28, 4.43, 3.03], [10.55, 11.49, 0.87], [7.22, 5.24, 2.12], [6.03, 11.13, 2.68]], "Si": [[1.7, 9.1, 0.42], [4.94, 5.28, 6.67], [2.66, 5.28, 7.59], [1.66, 10.41, 9.82], [1.83, 7.17, 9.79], [5.08, 9.52, 1.08], [4.43, 5.35, 10.13], [11.69, 11.63, 7.88], [8.31, 2.24, 11.38], [3.19, 3.1, 5.34], [0.43, 8.06, 4.1], [10.91, 5.56, 11.0], [10.25, 4.23, 1.9], [0.93, 2.75, 7.38], [6.02, 3.57, 0.74], [1.56, 1.18, 9.74], [4.37, 0.39, 10.05], [1.56, 4.27, 9.91], [3.84, 2.82, 8.49], [5.7, 6.62, 0.71], [2.09, 0.29, 0.5], [8.67, 5.11, 0.18], [3.54, 10.76, 2.55], [10.96, 2.78, 9.82], [2.19, 6.6, 5.26], [11.41, 7.3, 1.21], [2.63, 7.42, 2.1], [0.77, 2.03, 3.1], [6.09, 2.61, 10.21], [3.49, 2.82, 11.42], [11.24, 8.58, 9.98], [2.63, 0.41, 7.39], [0.79, 3.27, 0.78], [11.43, 5.5, 8.26], [1.01, 9.43, 6.96], [3.59, 9.16, 4.21], [8.55, 4.49, 9.04], [3.36, 3.1, 2.46], [5.27, 1.05, 1.05], [4.38, 8.63, 10.74], [0.92, 5.27, 3.01], [1.08, 11.13, 4.85], [11.35, 0.68, 0.2], [2.59, 5.55, 0.52]]}}, "density": {"method": "It's an input.", "g_per_cm3": 1.79}, "pressure": {"method": "The static pressure at that density, in r²SCAN+rVV10 by our DFT code.", "known_error": "It was within 1.5 GPa of VASP's in 19 films. It depends on the quench, and isn't a prediction of a deposited film's stress.", "gpa": -0.8}, "thermal_conductivity": {"method": "Calculated by the harmonic theory of Allen and Feldman, in r²SCAN+rVV10 without spin, by our plane-wave PAW DFT code. That relaxed the cell's atoms again at its volume, to 0.003 eV/Å, and found its force constants by perturbation theory, at 500 eV and the k-point (¼, ¼, ¼). They were interpolated to 4×4×4 wavevectors. The long-ranged forces of the Born charges are left out in this cell, where the filled and empty levels at that k-point, which may be a defect's, lie within 0.5 eV, and the levels there are smeared by 0.05 eV. A mode's diffusivity sums its couplings to the others by the heat flux, and we gave that sum's delta function a Gaussian's standard deviation of 1.8 meV, which is four spacings of the lower half of the modes. The modes have Bose–Einstein statistics, and the structure is frozen at every temperature. Anharmonicity, the long free paths of sound waves, any electrons' heat and a film's interfaces are left out.", "known_error": "It failed its check, and can read far too low. For 17 films of silicon nitride, silicon and carbon at room temperature, it gave a median 0.7 of the measured value, and 0.4 to 1.0 for eight in ten. It told them apart no better than one constant does. Hydrogenated silicon came out at a third of the measured value, and a bulk diamond-like carbon at under a tenth. Three carbon films read 0.8 to 1.5 at room temperature, and 0.4 to 0.9 at 100 K.", "cautions": ["Some of these results are doubtful; see the notes after them."], "at_300_k_w_per_m_k": 0.617, "along_x_y_and_z_at_300_k_w_per_m_k": [0.469, 0.788, 0.593], "by_temperature_w_per_m_k": {"100 K": 0.264, "150 K": 0.398, "200 K": 0.496, "250 K": 0.566, "300 K": 0.617, "400 K": 0.683, "500 K": 0.721, "600 K": 0.744}, "notes_on_the_results": {"cautions": ["In this cell, halving or doubling the Gaussian changes the value at 100 K by 12%."]}}, "notes_on_the_results": {"remarks": ["The cells that count have small voids, as 4% of their volume lies over 2.5 Å from any atom."]}, "run_times": ["r²SCAN+rVV10 relaxation, perturbation theory and Allen–Feldman sums in our DFT code (119 atoms): 1,253 s on 16 vCPUs (AMD EPYC)."]}